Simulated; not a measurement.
{"formula": "Mn3Ni4Ga", "space_group": "I4/mmm", "property": "magnetocrystalline anisotropy and orbital moments", "method": {"name": "r²SCAN with spin–orbit coupling, in the projected form, by second variation, summed by tetrahedra", "program": "dft", "known_error": "On 20 ferromagnetic metals in our tests, given their measured structures and orders, it had the measured easy direction for 16 and the anisotropy constant within a factor of two for 10, but another order can reverse its sign. r²SCAN has no unique form for spins that can tilt. On 60 random magnets with small cells, in the DFT code but with smearing, older PAW data and coarser k-meshes, the spin–orbit part in its multicollinear form, which we trust less, differed from the projected form's by a median of 21%, and had the other sign for 6. In the projected form, second variation came within 10% of self-consistent runs for 56 of the 58 of those that had both."}, "notes": ["These values belong to the calculated collinear order, which may well not be the real one, and another order would have others.", "The anisotropy is for 0 K, and includes the dipolar energy. We haven't tested the orbital moments against measurements.", "An element's sites are numbered as they come in the structure.", "The remaining notes are on the crystal's structure and ground state.", "r²SCAN can give a metal moments that are too large, or that the real one lacks, and can choose the wrong order.", "r²SCAN's large moments on Mn made several metals' volumes over 5% too large in our tests."], "values": {"anisotropy_constant_MJ_per_m3": -0.32, "anisotropy_energy_meV_per_magnetic_atom": -0.028, "easy_plane_at_right_angles_to": "c", "direction_is_clear_of_the_k_point_error": true, "field_that_turns_it_out_of_the_plane_T": 0.48, "spin_magnetisation_T": 1.69, "orbital_moments_μB": {"spins along c": {"Mn1": 0.015, "Mn2": 0.014, "Ni": 0.045}, "spins along a": {"Mn1": 0.014, "Mn2": 0.013, "Ni": 0.037}}}, "structure": {"cell": {"a": 3.991, "c": 12.273}, "sites": [["Mn", "2a", 0, 0, 0], ["Mn", "4e", 0, 0, 0.2511], ["Ni", "8g", 0, 0.5, 0.1246], ["Ga", "2b", 0, 0, 0.5]], "relaxed_in": "r²SCAN", "starting_structure": "a calculated one from the Alexandria database"}, "ground_state": {"method": "r²SCAN", "program": "dft", "energy_above_hull_meV_per_atom": 17, "magnetic_order": "ferromagnetic"}, "notes_on_the_results": {"notes": ["Spin–orbit coupling is added to the collinear state by second variation. In r²SCAN the spin moments within atomic spheres are Mn1 3.68, Mn2 3.72, Ni 0.77, Ga −0.04 μB. The magnetic atoms are taken to be those of Mn1, Mn2 and Ni.", "The spins lie in the plane at right angles to c. Along c they cost 0.0282 meV per magnetic atom more, so K = −0.324 MJ/m³, to within about 0.006 from the k-points and how they are summed.", "In meV per magnetic atom, the energy along a less that along c is made of −0.0202 from spin–orbit coupling in second variation with smearing, +0.0006 from removing the smearing and −0.0087 from the dipolar fields between the atoms (without a sample's shape). Half the change in each element's spin–orbit energy is Mn −0.0083, Ni −0.0110, Ga −0.0010. That splits what two elements cause together equally between them, and would add up to the first part if second order were exact.", "Orbital moments are means over a site's atoms, projected on orthogonalised (Löwdin) atomic orbitals, in second variation, and positive where parallel to the atom's spin.", "As a magnet it has no easy axis, and so no magnetic hardness.", "The dipolar part is summed over the spin density of the run without spin–orbit coupling. It leaves out each atom's field on itself, taking an atom to be all the points that lie nearest to it. With touching spheres as the atoms, it would be −0.0089 meV per magnetic atom, in place of −0.0087.", "In its projected form, r²SCAN sees the spin density only along the direction that is being tested, so a tilt of the spins away from that direction has no exchange field.", "The finest k-mesh has 4,096 points. The directions' energies are summed on it by tetrahedra, which have no smearing but converge more slowly with the k-mesh. The density, the spin and orbital moments and the elements' shares have a Gaussian smearing of 0.1 eV. The PAW data and the cutoff, of 528 eV, are the defaults of the DFT code."]}, "run_times": {"this_property": ["r²SCAN single point (8 atoms, 512 k-points, spin-polarised): 20 s on 4 vCPUs (Intel Xeon).", "NumPy and SciPy, dipolar sum over the spin density: 4 s on 4 vCPUs (Intel Xeon).", "r²SCAN single point with force-theorem magnetic anisotropy, continued from the converged state, 2 runs (8 atoms, 512 k-points, spin-polarised): 57 s and 3.6 min (4,096-point k-mesh for the non-self-consistent bands) on 4 vCPUs (Intel Xeon).", "Together these used 20 vCPU-minutes."]}}